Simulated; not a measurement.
{"formula": "Ti5TaSn2", "space_group": "I4/mmm", "property": "magnetic moments under pressure", "method": {"name": "r²SCAN, from cells of slightly less and more volume with the shape and atoms relaxed, at 0 K", "program": "dft", "known_error": "In our tests of r²SCAN on three strongly magnetic metals, the net moment's fall with pressure was within 12% of the measured one in two of them, but three times too small in YFe₂, and in 29 crystals whose d ln m/d ln V was 1 or more, another meta-GGA found no magnetic order in half, and typically differed by a factor of two in the rest."}, "notes": ["The values leave out spin–orbit coupling.", "The remaining notes are on the crystal's structure and ground state.", "r²SCAN can give a metal moments that are too large, or that the real one lacks, and can choose the wrong order."], "caution": "The crystal's structure or ground state is in some doubt; see the notes after the results.", "structure": {"cell": {"a": 4.857, "c": 12.275}, "sites": [["Ti", "2a", 0, 0, 0], ["Ti", "8g", 0, 0.5, 0.1194], ["Ta", "2b", 0, 0, 0.5], ["Sn", "4e", 0, 0, 0.2496]], "relaxed_in": "r²SCAN", "starting_structure": "a calculated one from the Alexandria database"}, "values": {"log_moment_slope_with_log_volume": 1.84, "hydrostatic_bulk_modulus_GPa": 127}, "ground_state": {"method": "r²SCAN", "program": "dft", "energy_above_hull_meV_per_atom": 69, "magnetic_order": "ferromagnetic", "kind_of_order_is_decided_in_this_method": false}, "notes_on_the_results": {"notes": ["With 2% less and more volume (steps of 0.02 in ln V), and the shape and atoms relaxed, in the same magnetic order, the pressure changes by +2.65 and −2.44 GPa, which is a bulk modulus of 127 GPa. Each 1% of volume changes a by 0.35% and c by 0.31%.", "The integral of the spin density's size, which is 0.24 μB per atom, changes by −3.66% when squeezed and by +3.71% when stretched, so d ln m/d ln V is 1.84. The net moment changes by −0.017 and +0.017 μB per formula unit.", "The remaining notes are on the crystal's structure and ground state.", "The magnetic order is undecided, since the lowest states are too close to rank with confidence."]}, "run_times": {"this_property": ["r²SCAN relaxation in a fixed cell, 5 runs (8 atoms, 600 k-points, spin-polarised): from 17 s (2 steps) to 31 s (3 steps) on 16 vCPUs (Intel Xeon), summing to 1.9 min."]}}